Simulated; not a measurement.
{"formula": "CaLa2Au3", "space_group": "P4/mmm", "property": "relaxed structure and formation energy", "method": {"name": "r²SCAN", "program": "our DFT code", "known_error": "On alloys and other crystals with few anions or none in our tests, it missed measured formation enthalpies by 0.05 eV per atom and volumes by 1.5% on average. Its competing phases and elements may have used any of our builds. Put on one zero, their energies agreed within 0.13 meV per atom in nine of ten, but about one magnetic run in fifty ended in another state."}, "notes": ["A learned potential took the relaxation's first steps, and DFT finished it. No distortion of lower symmetry was looked for, except any that an order of spins or orbitals brings, so the crystal may be unstable against one.", "The values with spin–orbit coupling rest on a further run, with no atom moved. All the others leave it out. In our tests on six compounds, our DFT code and VASP differed by 0.01 eV per atom on average in the coupling's effect on the formation energy.", "The hull is built from a list of measured and predicted phases of these elements, in the same method. Most of those were relaxed by a learned potential and then loosely by DFT, which in a few left the potential's cell as it was.", "In our tests the cohesive energies of 22 transition metals missed by 0.4 eV per atom on average, and a compound carries its elements' errors in proportion.", "The states at the Fermi level are averaged over about 0.1 eV.", "A label such as Au1 counts that element's sites, in the structure's order.", "The formation energy is relative to fcc Ca, double hcp La and fcc Au.", "Our list of phases has no other structure of this formula, so none was compared."], "values": {"formation_energy_eV_per_atom": -0.833, "energy_above_hull_meV_per_atom": 55, "cohesive_energy_eV_per_atom": 4.2, "band_gap_eV": 0.0, "states_at_fermi_level_per_eV_per_atom": 0.69, "unenhanced_sommerfeld_coefficient_mJ_per_K2_per_mol_of_atoms": 1.63, "density_g_per_cm3": 9.71, "volume_Å3_per_atom": 25.9, "magnetic_order": "none", "formation_energy_with_spin_orbit_eV_per_atom": -0.847, "band_gap_with_spin_orbit_eV": 0.0, "states_at_fermi_level_with_spin_orbit_per_eV_per_atom": 0.66, "dimensions_of_bonding": 3, "is_polar": false, "nearest_neighbours_Å": {"La–Au": 3.2, "Ca–Au": 3.22}, "neighbours": {"Ca": "8 Au at 3.22 Å, 2 La at 3.67 Å and 4 Ca at 3.72 Å", "La": "8 Au (4 at 3.20 and 4 at 3.27 Å), 1 Ca at 3.67 Å and 5 La (4 at 3.72 and 1 at 3.87 Å)", "Au1": "8 La at 3.27 Å", "Au2": "4 La at 3.20 Å and 4 Ca at 3.22 Å"}, "shortest_distances_of_other_pairs_Å": {"Au–Au": 3.72}, "lowest_mixture_of_other_formulas": [{"formula": "CaLaAu2", "space_group": "P2_1/m", "share_of_atoms": 0.667, "formation_energy_eV_per_atom": -0.883, "structure_is_by_analogy": true}, {"formula": "LaAu", "space_group": "Cmcm", "share_of_atoms": 0.333, "formation_energy_eV_per_atom": -0.9, "structure_is_from": "the Materials Project"}], "energy_above_that_mixture_meV_per_atom": 55}, "structure": {"cell": {"a": 3.723, "c": 11.215}, "sites": [["Ca", "1a", 0, 0, 0], ["La", "2g", 0, 0, 0.3272], ["Au", "1d", 0.5, 0.5, 0.5], ["Au", "2h", 0.5, 0.5, 0.1657]], "relaxed_in": "r²SCAN", "before_relaxation": {"source": "a calculated one from the Alexandria database", "space_group": "P4/mmm", "cell": {"a": 3.728, "c": 11.337}, "sites": [["Ca", "1a", 0, 0, 0], ["La", "2g", 0, 0, 0.3285], ["Au", "1d", 0.5, 0.5, 0.5], ["Au", "2h", 0.5, 0.5, 0.1663]]}}, "notes_on_the_results": {"notes": ["No lower state came from starting with parallel or opposed spins."]}, "run_times": {"relaxation_and_ground_state": ["The learned potential PET-MAD, first guess at the structure, which DFT may not use (6 atoms): 12 s on 4 vCPUs (AMD EPYC).", "Our DFT code, r²SCAN single point, 13 runs: from 7 s (6 atoms, 64 k-points, spin-polarised) to 52 s (12 atoms, 128 k-points, spin-polarised, light settings) on 4 vCPUs, summing to 3.7 min.", "Our DFT code, r²SCAN relaxation (6 atoms, 256 k-points, 4 steps): 27 s on 4 vCPUs (Intel Xeon).", "Our DFT code, r²SCAN single point with band energies (6 atoms, 288 k-points, bands at 149 k-points): 30 s on 4 vCPUs (Intel Xeon).", "Our DFT code, r²SCAN single point with density of states (6 atoms, 128 k-points, 1,024-point k-mesh for the density of states): 14 s on 4 vCPUs (AMD EPYC).", "Our DFT code, r²SCAN+SOC single point with density of states (6 atoms, 128 k-points, 1,024-point k-mesh for the density of states): 14 s on 16 vCPUs (AMD EPYC).", "Together these used 24 vCPU-minutes."]}}